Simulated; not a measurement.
{"property": "formation energy and charge levels of a defect in a 2D semiconductor or insulator", "host": "monolayer HfS₂ (1T)", "formula": "HfS2", "defect": "Bi on a site of S", "symbol": "Bi_S", "series": ["Atoms on a site of S, in monolayer HfS₂, with what is put in changing", "Monolayers with Bi on the site of an anion, with the host changing"], "method": "Plane-wave PAW DFT in our DFT code, on a free-standing monolayer that repeats only in its plane, with no symmetry and no vibrations. r²SCAN+rVV10 made 65 rough relaxations in a cell of 36 sites at one k-point, from different sites, remade bonds, random moves and net spins, and from the lowest neutral shapes among 120 relaxations in the learned potential PET-MAD and in another. r²SCAN+rVV10 relaxed the lowest few at each charge in the main cell of 108 sites at Γ, and HSE06, which has no dispersion here, relaxed the lowest few of those, and each charge's shape at the next. r²SCAN+rVV10 also tried HSE06's lowest. rev-vdW-DF2 relaxed only r²SCAN+rVV10's lowest, or failing that HSE06's. Each of these three functionals has its own lattice, which is held. Forces were brought under 0.025 eV/Å. The charges from −2 to +2 were tried. The screened hybrid is a single point on HSE06's structure. It is r²SCAN with a share of exact exchange that follows the sheet's calculated screening, from 10% at short range to 100% at long range. Spin–orbit coupling is only in the values that name it, which are single points with any moment along the normal. Each listed charge's lowest state in the main cell was tested by our DFT code's search for lower electronic states. A charged cell is corrected to a lone defect by our own form of the dielectric-slab correction (after Komsa and others, Phys. Rev. X 4, 031044), with r²SCAN+rVV10's static polarisabilities and the far atoms' potentials.", "lab_check_and_known_error": "This kind missed its lab check for levels, sites and ionisation energies, and passed it for the type of doping. The levels were measured by tunnelling in Mo and W dichalcogenides on substrates, while these sheets are free, and are themselves uncertain by 0.1 to 0.35 eV. With spin–orbit shifts added, HSE06's one-electron levels missed 21 measured depths by 0.30 eV on average (14% of the gap, against a mark of 10%), mostly by being shallower, and ordered 87% of clearly different pairs rightly. Its charge transition levels missed 12 by 0.29 eV (15%), the screened hybrid's by 0.27 (14%), and both ordered only 55% rightly. HSE06 had the measured type of doping in 24 of 26 cases, and the site, shape or spin in 10 of 14, some of them measured on thicker crystals, and two hosts' ionisation energies missed by 3% on average. Before doubtful measurements were set aside those were 25 of 29, 10 of 15 and, for three hosts, 6%. No formation energy was checked against a measurement. In r²SCAN+rVV10, and mostly in Mo and W dichalcogenides, a cell about twice as large moved formation energies and levels by 0.02 eV on average (under 1% of the mean energy or gap), though a shallow carrier's can move by 0.2. In that functional VASP repeated 49 formation energies to 0.02 eV on average (0.7% of their mean size), and 99 levels to under 0.01 eV (0.3% of the gap). In 59 cases from across this kind, a search with three times the starts found an HSE06 state that was over 0.1 eV lower (4% of a typical gap) at 10 of 195 charges, by up to 0.85 eV, though at none in a Mo or W dichalcogenide.", "definitions": "A defect counts as named while its guests stay near their sites and no other atom leaves its own by most of a bond. Other defects of the same atoms, such as swaps, weren't searched in full. Charge transition levels are thermodynamic, between the lowest shapes and spins found at each charge, and include the weakly screened energy of charging a sheet in vacuum. Of the band gaps, only the screened hybrid's and G₀W₀'s have that energy too, so a level just beyond another method's edge (a negative depth) can be inside a free sheet's gap. The screened hybrid's depths can be a few tenths of an eV too large, as its gap is mostly wider than G₀W₀'s and lacks spin–orbit coupling. A substrate or a dielectric would narrow the gap, and make donors and acceptors shallower. A carrier spreads over the cell if its mean weight on the outer half of the atoms is over 60% of that on all. A charge that is only such a carrier isn't counted, and a method that doesn't hold a charge has no value for its levels. A defect that is positive at mid-gap acts as a donor, and one that is negative as an acceptor, while a neutral one may still be a deep trap. There two charges are given where a level lies within 0.1 eV, and a neutral defect's spread carrier counts as given up. The screening length is 2π times the in-plane polarisability. One-electron levels are Kohn–Sham eigenvalues above that method's valence band, aligned by the far atoms with no charge correction. They're among the ten bands on either side of the last filled one, less those that spread over the cell. Without spin or spin–orbit coupling each holds two electrons. HSE06's solid reservoirs have r²SCAN+rVV10's cells, which are scaled to its own minimum unless they hold layers, chains or molecules. In a limit that is rich in one of the host's elements, the monolayer sets the other's, and no further compound is considered. A method in which the monolayer is unstable against its elements has no such limits. Heights count from the bent sheet, and nearest atoms are in Å from the defect's middle, with z along the normal. Moments are Hirshfeld's. A small v is a vacancy.", "notes": ["Bi_S(+1) ended with other moments in r²SCAN+rVV10 with spin–orbit coupling than it started with.", "At the charge -2, r²SCAN+rVV10 didn't hold a further electron at the defect.", "The charge +3 wasn't tried, and may be stable too."], "host_values": {"lattice_constants_Å": {"HSE06": [3.649], "r²SCAN+rVV10": [3.633], "rev-vdW-DF2": [3.629]}, "bonds_in_HSE06_Å": {"Hf–S": [2.55]}, "band_gap_eV": {"HSE06": 2.18, "screened hybrid": 3.05, "r²SCAN+rVV10": 1.63, "rev-vdW-DF2": 1.22, "r²SCAN+rVV10 with spin–orbit coupling": 1.56, "G₀W₀ from r²SCAN, on HSE06's structure": 3.04}, "valence_band_from_the_vacuum_eV": {"HSE06": -7.06, "screened hybrid": -7.5, "r²SCAN+rVV10": -6.71, "rev-vdW-DF2": -6.52, "r²SCAN+rVV10 with spin–orbit coupling": -6.64}, "static_screening_length_in_r²SCAN+rVV10_Å": 101.8, "carriers_trapped_by_the_perfect_sheet": {"about": "In the same cells and methods, the sheet with no defect was searched for a pair of holes or of electrons that traps itself, from joined atoms and broken bonds, and in HSE06 for a single carrier, from a few distortions. A positive depth means that they are lower trapped than in the band, and a negative one that the state is metastable. No barrier to trapping was calculated, and none of this was checked against a measurement.", "states": [{"carriers": "two holes", "structure_in_HSE06": "Of the host's atoms, these have drawn together: S–S from 3.65 to 2.09 Å. Of the host's atoms, these have drawn apart: Hf–S from 2.55 to 3.66 Å (×2). The sheet bends by 0.2 Å across the cell.", "transition": "(+2/0)", "above_the_valence_band_eV": {"HSE06": -0.27, "screened hybrid": 0.06, "r²SCAN+rVV10": -0.7}}]}, "formation_energy_eV_per_formula_unit": {"HSE06": -5.32, "r²SCAN+rVV10": -5.21, "rev-vdW-DF2": -4.72}}, "formation_energy_when_neutral_eV": {"from solid Bi (R-3m) and α-S": {"HSE06": 3.68, "r²SCAN+rVV10": 3.71, "rev-vdW-DF2": 3.47}, "on the two limits": "They are lower bounds, since a guest's own compounds with the host's elements may form first, which can raise them by several eV.", "Hf-rich, with Bi from solid Bi (R-3m)": {"HSE06": 1.02, "r²SCAN+rVV10": 1.1, "rev-vdW-DF2": 1.11}, "S-rich, with Bi from solid Bi (R-3m)": {"HSE06": 3.68, "r²SCAN+rVV10": 3.71, "rev-vdW-DF2": 3.47}}, "charge_with_the_Fermi_level_at_mid_gap": {"HSE06": "+1", "screened hybrid": "+1", "r²SCAN+rVV10": "+1", "rev-vdW-DF2": "+1"}, "charges_stable_within_the_gap": {"HSE06": [2, 1, 0, -1], "screened hybrid": [2, 1, 0, -1]}, "charge_transition_levels": [{"transition": "(+2/+1)", "from_the_vacuum_eV": {"HSE06": -6.29, "screened hybrid": -6.41, "r²SCAN+rVV10": -6.36, "rev-vdW-DF2": -6.26, "r²SCAN+rVV10 with spin–orbit coupling": -6.4}, "above_the_valence_band_eV": {"HSE06": 0.77, "screened hybrid": 1.08, "r²SCAN+rVV10": 0.35, "rev-vdW-DF2": 0.26, "r²SCAN+rVV10 with spin–orbit coupling": 0.24}, "below_the_conduction_band_eV": {"HSE06": 1.41, "screened hybrid": 1.97, "r²SCAN+rVV10": 1.28, "rev-vdW-DF2": 0.96, "r²SCAN+rVV10 with spin–orbit coupling": 1.32}}, {"transition": "(+1/0)", "from_the_vacuum_eV": {"HSE06": -5.67, "screened hybrid": -5.69, "r²SCAN+rVV10": -5.65, "rev-vdW-DF2": -5.74, "r²SCAN+rVV10 with spin–orbit coupling": -5.67}, "above_the_valence_band_eV": {"HSE06": 1.39, "screened hybrid": 1.81, "r²SCAN+rVV10": 1.06, "rev-vdW-DF2": 0.77, "r²SCAN+rVV10 with spin–orbit coupling": 0.97}, "below_the_conduction_band_eV": {"HSE06": 0.79, "screened hybrid": 1.25, "r²SCAN+rVV10": 0.57, "rev-vdW-DF2": 0.45, "r²SCAN+rVV10 with spin–orbit coupling": 0.59}}, {"transition": "(0/-1)", "from_the_vacuum_eV": {"HSE06": -5.34, "screened hybrid": -5.36, "r²SCAN+rVV10": -5.32, "rev-vdW-DF2": -5.41, "r²SCAN+rVV10 with spin–orbit coupling": -5.19}, "above_the_valence_band_eV": {"HSE06": 1.72, "screened hybrid": 2.13, "r²SCAN+rVV10": 1.39, "rev-vdW-DF2": 1.11, "r²SCAN+rVV10 with spin–orbit coupling": 1.45}, "below_the_conduction_band_eV": {"HSE06": 0.46, "screened hybrid": 0.92, "r²SCAN+rVV10": 0.23, "rev-vdW-DF2": 0.11, "r²SCAN+rVV10 with spin–orbit coupling": 0.11}}], "agreement_of_the_methods": "HSE06, r²SCAN+rVV10 and rev-vdW-DF2 agree on the sign of the formation energy from the elements, and span 0.24 eV, or 6% of the largest. HSE06, screened hybrid, r²SCAN+rVV10 and rev-vdW-DF2 agree on its charge at mid-gap. From the vacuum, the 4 functionals' (+2/+1) levels span 0.15 eV, or 7% of HSE06's gap. From the vacuum, the 4 functionals' (+1/0) levels span 0.09 eV, or 4% of HSE06's gap. From the vacuum, the 4 functionals' (0/-1) levels span 0.09 eV, or 4% of HSE06's gap.", "states": [{"charge": 2, "method": "HSE06", "net_spin_μB": 1, "structure": "One Bi lies 0.90 Å outwards and 0.83 Å sideways from a site of S, with 1 S at 2.68 Å and 2 Hf at 3.16 and 3.35 Å. From it, that site's other neighbours are 1 Hf at 3.96 Å. The sheet bends by 0.3 Å across the cell.", "largest_moments_μB": ["Bi 0.58", "S 0.08", "Hf 0.06", "S 0.06"], "Bader_charges_e": ["Bi +0.25"], "one_electron_levels_in_the_gap_eV": {"HSE06": ["0.83: up, filled, 48% on Bi, 37% on S, 16% on Hf", "0.11: down, filled, 45% on Bi, 33% on S, 21% on Hf", "2.00: down, empty, 36% on Hf, 34% on S, 31% on Bi"], "r²SCAN+rVV10 with spin–orbit coupling": ["0.74: filled", "1.29: empty"]}, "charge_correction_eV": 2.0, "nearest_atoms": ["Bi 0.41 -0.06 2.08", "S 2.94 0.03 1.20", "Hf -0.39 -2.19 -0.39", "Hf -2.40 1.22 -0.39", "Hf 1.49 1.20 -0.61", "S 1.41 -3.07 1.19", "S 1.38 3.11 1.10", "S -3.90 0.11 1.27", "S -2.12 -3.01 1.25", "S -2.16 3.13 1.21", "S -2.22 -0.98 -1.61", "S -0.48 2.18 -1.74", "S 1.41 -1.04 -1.76"]}, {"charge": 1, "method": "HSE06", "net_spin_μB": 2, "structure": "One Bi lies 0.82 Å outwards from a site of S, with 3 Hf at 3.24 Å. The sheet bends by 0.1 Å across the cell.", "largest_moments_μB": ["Bi 1.13", "Hf 0.10", "Hf 0.10", "Hf 0.10", "S 0.05", "S 0.05", "S 0.05"], "Bader_charges_e": ["Bi -0.18"], "one_electron_levels_in_the_gap_eV": {"HSE06": ["0.67 (×2): up, filled, 44% on Bi, 40% on S, 16% on Hf", "0.31: down, filled, 51% on Bi, 26% on S, 22% on Hf", "2.03 (×2): down, empty, 37% on Bi, 34% on Hf, 30% on S"], "r²SCAN+rVV10 with spin–orbit coupling": ["0.76: filled", "0.80: filled", "1.35 (×2): empty"]}, "charge_correction_eV": 0.51, "nearest_atoms": ["Bi 0.00 0.00 2.12", "Hf -1.90 1.10 -0.26", "Hf 0.00 -2.20 -0.26", "Hf 1.90 1.10 -0.26", "S 1.79 3.09 1.32", "S -1.78 -3.10 1.32", "S -1.79 3.09 1.32", "S 1.78 -3.10 1.32", "S 3.58 0.01 1.32", "S -3.58 0.01 1.32", "S 1.82 -1.05 -1.57", "S 0.00 2.11 -1.56", "S -1.82 -1.05 -1.56"], "next_states_found": [{"higher_by_eV": {"HSE06": 0.18}, "net_spin_μB": 0, "structure": "One Bi lies 0.78 Å outwards and 0.60 Å sideways from a site of S, with 1 S at 2.77 Å and 3 Hf at 3.07, 3.10 and 3.65 Å. The sheet bends by 0.2 Å across the cell."}]}, {"charge": 0, "method": "HSE06", "net_spin_μB": 1, "structure": "One Bi lies 0.73 Å outwards and 0.08 Å sideways from a site of S, with 3 Hf at 3.04, 3.08 and 3.10 Å.", "largest_moments_μB": ["Bi 0.53", "Hf 0.10", "Hf 0.08"], "Bader_charges_e": ["Bi -0.52"], "one_electron_levels_in_the_gap_eV": {"HSE06": ["0.22: up, filled, 50% on Bi, 29% on S, 22% on Hf", "0.76: up, filled, 41% on Bi, 37% on S, 22% on Hf", "1.00: up, filled, 43% on Bi, 32% on S, 26% on Hf", "0.42: down, filled, 50% on Bi, 27% on S, 23% on Hf", "1.16: down, filled, 42% on Bi, 30% on S, 28% on Hf", "1.95: down, empty, 38% on Bi, 35% on Hf, 28% on S"], "r²SCAN+rVV10 with spin–orbit coupling": ["0.72: filled", "0.95: filled", "0.99: filled", "1.43: empty"]}, "nearest_atoms": ["Bi 0.00 0.00 2.14", "Hf -1.85 1.15 -0.07", "Hf 1.81 1.17 -0.07", "Hf -0.03 -2.09 -0.07", "S 1.78 -0.97 -1.44", "S -1.84 -0.98 -1.44", "S -0.02 2.19 -1.47", "S -3.62 0.06 1.43", "S 3.57 0.07 1.43", "S -1.83 3.25 1.40", "S 1.81 -3.11 1.41", "S 1.79 3.27 1.40", "S -1.87 -3.12 1.40"], "next_states_found": [{"higher_by_eV": {"HSE06": 0.53}, "net_spin_μB": 3, "structure": "One Bi lies 0.81 Å outwards from a site of S, with 3 Hf at 3.23 Å."}]}, {"charge": -1, "method": "HSE06", "net_spin_μB": 0, "structure": "One Bi lies 0.71 Å outwards from a site of S, with 3 Hf at 2.93 Å.", "Bader_charges_e": ["Bi -0.89"], "one_electron_levels_in_the_gap_eV": {"HSE06": ["0.56: filled, 47% on Bi, 27% on S, 25% on Hf", "1.08 (×2): filled, 42% on Bi, 30% on Hf, 28% on S"], "r²SCAN+rVV10 with spin–orbit coupling": ["0.83 (×2): filled", "1.12 (×2): filled"]}, "charge_correction_eV": 0.47, "nearest_atoms": ["Bi 0.00 0.00 2.28", "Hf 0.00 -2.09 0.22", "Hf 1.81 1.04 0.22", "Hf -1.81 1.04 0.22", "S 1.80 -1.04 -1.25", "S -1.80 -1.04 -1.24", "S 0.00 2.07 -1.25", "S -1.89 -3.23 1.56", "S 1.85 3.25 1.56", "S 1.89 -3.23 1.56", "S 3.74 -0.02 1.55", "S -3.74 -0.02 1.56", "S -1.85 3.25 1.55"]}], "run_times": ["r²SCAN+rVV10 single point in our DFT code (36 atoms): 14 s on 4 vCPUs (AMD EPYC).", "r²SCAN+rVV10 rough relaxations of the search, up to eight in turn, in our DFT code, 17 runs (36 atoms): 27 to 1,583 s each on 4 vCPUs (AMD EPYC, Intel Xeon).", "relaxations with a learned potential, and not DFT (36 atoms): 4 s on one shared H100.", "relaxations with the learned potential PET-MAD, and not DFT (36 atoms): 61 s on 16 vCPUs (AMD EPYC).", "r²SCAN+rVV10 single point in our DFT code, 6 runs (108 atoms): 43 to 312 s each on 16 vCPUs (AMD EPYC, Intel Xeon).", "r²SCAN+rVV10 relaxation in our DFT code, 9 runs (108 atoms): 83 to 358 s each on 16 vCPUs (AMD EPYC, AMD EPYC 9755).", "HSE06 single point in our DFT code (108 atoms): 17 s on one H200.", "HSE06 relaxation in our DFT code, 12 runs (108 atoms): 15 to 35 s each on one H100.", "HSE06 search for a lower electronic state in our DFT code, 5 runs (108 atoms): 33 to 50 s each on one H100.", "r²SCAN+rVV10 search for a lower electronic state in our DFT code, 5 runs (108 atoms): 261 to 939 s each on 16 vCPUs (AMD EPYC, Intel Xeon).", "screened hybrid single point in our DFT code (108 atoms): 38 s on one H200.", "screened hybrid single point with a search for a lower electronic state in our DFT code, 4 runs (108 atoms): 52 to 139 s each on one H100.", "rev-vdW-DF2 single point in our DFT code (108 atoms): 30 s on 16 vCPUs (AMD EPYC).", "rev-vdW-DF2 relaxation with a search for a lower electronic state in our DFT code, 4 runs (108 atoms): 149 to 460 s each on 16 vCPUs (AMD EPYC, Intel Xeon).", "r²SCAN+rVV10 spin–orbit single point in our DFT code (108 atoms): 22 s on one H100.", "r²SCAN+rVV10 spin–orbit single point with a search for a lower electronic state in our DFT code, 4 runs (108 atoms): 22 to 207 s each on one H100."]}